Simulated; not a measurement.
{"formula": "SrMoO4", "space_group": "Cmcm", "property": "large polarons", "method": {"name": "r²SCAN, by Fröhlich's model and Feynman's solution of it, from the band masses, the Born charges and the vibrations at Γ", "program": "dft", "known_error": "In our tests on six simple semiconductors and halides, the electrons' coupling lay within 20% of the value that follows from measurements in five (listed by Devreese, arXiv:cond-mat/0004497) and was half of it in CuCl (whose measured phonon we took from memory), and holes, edges of d or f bands and compounds of Pb, Bi or Po weren't tested."}, "notes": ["Masses are in electron masses, at the polar phonons' energy from each band edge, and α is the Fröhlich coupling. The model leaves out short-range forces, which can trap a carrier whatever its α.", "Here k is in the reciprocal vectors of the cell that is given.", "The remaining notes are on the crystal's structure and ground state.", "In a wide-gap oxide of Ti, V, Nb, Ta, Mo or W, the gap in r²SCAN is typically 0 to 15% below the measured edge of absorption, by our tests."], "caution": "Some of these results are doubtful; see the notes after them.", "structure": {"cell": {"a": 7.632, "b": 6.79, "c": 7.669}, "sites": [["Sr", "4c", 0, 0.1236, 0.25], ["Mo", "4c", 0, 0.6313, 0.25], ["O", "8f", 0, 0.2106, 0.5669], ["O", "8g", 0.1847, 0.474, 0.25]], "relaxed_in": "r²SCAN", "starting_structure": "a calculated one from the Open Quantum Materials Database"}, "values": {"electron_frohlich_coupling": 4.18, "electron_polaron_binding_meV": 204, "electron_polaron_mass_m_e": 4.4, "hole_frohlich_coupling": 7.4, "hole_polaron_binding_meV": null, "hole_polaron_mass_m_e": null, "mean_longitudinal_polar_phonon_meV": 46}, "ground_state": {"method": "r²SCAN", "program": "dft", "energy_above_hull_meV_per_atom": 64, "magnetic_order": "none"}, "notes_on_the_results": {"notes": ["ε∞ is 3.07 and ε₀ is 6.91, and 1/ε∞ − 1/ε₀, as a mean over directions, is 0.180. The longitudinal polar modes that screen most lie between 20 and 116 meV. One mean stands for them only roughly.", "Electrons, at the zone-boundary point k = (1, 0, 0): the conductivity mass is 1.6, and α uses ⟨√m⟩² = 1.6. Summed over the polar modes, α is 4.18, and with a mean phonon of 46 meV the length √(ħ/2mω) is 7.2 Å. The polaron is bound by 204 meV, and its mass is 4.4.", "Holes, at the zone-boundary point k = (1, 0, 0): the conductivity mass is 4.7, and α uses ⟨√m⟩² = 5.1. Summed over the polar modes, α is 7.40, and with a mean phonon of 46 meV the length √(ħ/2mω) is 4.0 Å. The polaron is bound by 403 meV, and its mass is 200. With the band's anisotropy, the coupling is taken to add to the polaron's mass as α = 8.42 would in a round band. By direction and band, the masses run from about 3.1 to 12 or more, so one mass stands for them only roughly. The polaron's binding and mass count as no value, since so strongly coupled a carrier may well trap itself and hop, which a large polaron's model doesn't describe. Another valley at the zone-boundary point k = (0.5, 0.5, 0), 0.08 eV further from the gap, is left out.", "The remaining notes are on the crystal's structure and ground state.", "The crystal lies 64 meV per atom above another structure of this formula, one from the Materials Project in space group I4_1/a."]}, "run_times": {"this_property": ["r²SCAN DFPT Γ-point phonons, permittivity and Born charges with their ground state (12 atoms, 63 k-points, further k-points of its own for the field's response): 29 s on 16 vCPUs (Intel Xeon).", "r²SCAN single point with band energies, 4 runs (12 atoms, 63 k-points): from 7 s (bands at 5 k-points) to 15 s (bands at 56 k-points) on 4 vCPUs (Intel Xeon), summing to 40 s.", "Together these used 10 vCPU-minutes."]}}